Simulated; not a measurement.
{"formula": "La4InGa2", "space_group": "R-3m", "property": "electric field gradients and quadrupole couplings", "method": {"name": "r²SCAN", "program": "dft", "known_error": "In our tests on 74 crystals, 83 quadrupole couplings of various elements lay typically 10% from the measured ones, and within 25% four times in five, though small ones can be far off."}, "notes": ["The gradients are for atoms at rest. Vzz is the tensor's principal value of largest size. A coupling is the size of eQVzz/h, for the isotope's tabulated quadrupole moment Q (Stone, IAEA, INDC(NDS)-0833, 2021). A site's number counts its element's sites in the structure's order.", "Spin–orbit coupling is left out, which can move the gradients at and beside In. In our tests it moved some heavy elements' by next to nothing, and Bi's in Bi₂Se₃ by over half."], "caution": "Some of these results are doubtful; see the notes after them.", "structure": {"cell": {"a": 5.335, "c": 25.956}, "sites": [["La", "6c", 0, 0, 0.132], ["La", "6c", 0, 0, 0.3837], ["In", "3a", 0, 0, 0], ["Ga", "6c", 0, 0, 0.2514]], "relaxed_in": "r²SCAN", "starting_structure": "a calculated one from the Alexandria database"}, "values": {"sites": {"La1": {"Vzz_1e21_V_per_m2": -7.47, "asymmetry": 0.0, "isotope": "139La", "quadrupole_coupling_size_MHz": 37.2, "highest_NQR_line_MHz": 7.97}, "La2": {"Vzz_1e21_V_per_m2": 0.99, "asymmetry": 0.0, "isotope": "139La", "quadrupole_coupling_size_MHz": 4.95, "highest_NQR_line_MHz": 1.06}, "In": {"Vzz_1e21_V_per_m2": -4.66, "asymmetry": 0.0, "isotope": "115In", "quadrupole_coupling_size_MHz": 87.0, "highest_NQR_line_MHz": 14.5}, "Ga": {"Vzz_1e21_V_per_m2": 0.94, "asymmetry": 0.0, "Vzz_axis": "along c (towards a neighbouring La)", "isotope": "69Ga", "quadrupole_coupling_size_MHz": 3.9, "highest_NQR_line_MHz": 1.95}}}, "ground_state": {"method": "r²SCAN", "program": "dft", "energy_above_hull_meV_per_atom": 112, "magnetic_order": "none"}, "notes_on_the_results": {"notes": ["By Löwdin's projections, Ga's p orbital along the axis of Vzz holds 0.76 electrons, and the two across it 0.78 each on average. These counts move charge from anions to cations, so they compare only between sites with like neighbours, and to about 0.03 electron. In our tests an imbalance of under 0.2 electron followed the gradient poorly.", "At La1, La2 and In, a coarser mesh of k-points may change the gradient by up to a quarter, or by 0.04 × 10²¹ V/m² where it is small."]}, "run_times": {"this_property": ["r²SCAN single point with electric field gradients (7 atoms, 2,048 k-points): 19 s on 16 vCPUs (Intel Xeon).", "r²SCAN single point with electric field gradients (7 atoms, 864 k-points): 58 s on 4 vCPUs (Intel Xeon).", "r²SCAN single point (7 atoms, 500 k-points): 33 s on 4 vCPUs (Intel Xeon).", "Together these used 11 vCPU-minutes."]}}